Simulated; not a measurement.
{"material": "Tm on AlP(110)", "family": "semiconductors under one contact", "design": {"semiconductor": "AlP", "face": "(110)", "contact": "Tm"}, "name": "Tm on AlP(110)", "semiconductor": "AlP", "semiconductor_face": "(110)", "contact": "Tm", "contact_structure": "hcp", "contact_space_group": "P6_3/mmc", "spin": "none, so any magnetic order is left out", "terminating_element": null, "segregated_element": null, "method": "Periodic cells of alternating semiconductor and contact, each with two interfaces and its own orientation of the contact, which takes the strain. The learned potential PET-MAD chose each cell's endings and arrangement. Our DFT code then relaxed all but the semiconductor's middle in r²SCAN (PAW, 480 eV). A barrier joins r²SCAN's Fermi level to the bulk's HSE06 band edges through the electrostatic potential in that middle, with spin–orbit coupling in the valence edge. It and the interface energy are means of the cell's two interfaces. The interface energy is against the bulk semiconductor and the strained contact, whose strain energy is the learned potential's, at the chemical potentials given, which are in the middle of any range that is left free, and against the pure element for any added atoms. That with no reservoir has each cell at the potentials that favour it least, of those that the two crystals allow. A relaxation has settled once its forces are under 0.12 eV/Å and the next step promises under 0.03 eV, or once they are under 0.35 eV/Å and two steps have gained under 0.03 eV.", "check_against_measurements": {"summary": "The calculated electron barriers were compared with 84 published values, for cleanly laid metals and a few silicides on 16 semiconductors, and their difference between two semiconductors under one contact was 0.42 eV off (root mean square), or 0.38 eV without two partly finished cases. Diamond, SiC, GaN and ZnO were then set aside, as their barriers had been 0.6 to 1.2 eV off in separate checks of changing the contact, and on the other eleven it was 0.30 eV off, against 0.58 eV for predicting none, with barriers that were 0.16 eV too low on average, and nearly 0.4 eV on ZnS, ZnTe and CdTe. The difference between two contacts on one III–V crystal was worse than predicting none, and so was that between two nitrides or other such compounds on Si or Ge. On Ge, counting a later comparison, six of the seven contacts that were calculated under 0.35 eV measure 0.49 to 0.60. The ordered alloys, InAs, GaSb, AlSb, AlP, BP, BAs, BeTe, CdSe, the polar faces of CdS, compound contacts on any of these but Si and Ge, hole barriers, interface energies and the effect of changing the face are unchecked.", "properties": {"electron barrier": {"bar": "missed, with an error in a change of 0.42 eV, against a bar of 0.40 and 1.50 for predicting no change, once two partly finished cases are counted", "least_change_taken_as_resolved": "0.45 eV"}}, "failed": {"a barrier's change between two contacts on one III–V crystal": "an error in a change of 0.22 eV, against a bar of 0.40 and 0.17 for predicting no change", "a barrier's change between two nitrides or other such compounds on Si or Ge": "an error in a change of 0.36 eV, against a bar of 0.40 and 0.26 for predicting no change"}}, "known_limit": "Where our DFT code holds a lanthanide's 4f shell in the core, it uses pslibrary's PAW files with an added f projector. That projector was set by agreement with VASP, so a repeat in VASP isn't wholly independent.", "notes": ["the 4f electrons of Tm are held in the core, as for a trivalent atom", "every interface is clean and at 0 K; the search lets the outer 3 to 4 Å of each crystal mix, which for a reactive metal can take up most or all of the contact, as that may be only 11 Å thick", "the search is short and can miss the lowest arrangement, and the barriers have no image lowering or band bending", "the k-mesh is shifted to leave out the zone's centre, so states at a band's very edge aren't sampled; a negative barrier means that the Fermi level lies in the band, and its size is rough", "VASP supplied the band edges' small steps from the k-mesh to the true extrema, and the spin–orbit shift", "the learned potential was given Y in place of Tm"], "caution": "Some of these results are doubtful; see the notes after them.", "electron_barrier_eV": 0.34, "hole_barrier_eV": 1.91, "hse06_band_gap_eV": 2.26, "interface_energy_J_per_m2": -1.2, "interface_energy_with_no_reservoir_J_per_m2": -0.75, "values_are": "means over the cells", "cells_without_a_result": 0, "barrier_standard_error_eV": 0.14, "barrier_standard_error_is": "from the 0.14 eV by which such a contact's cells usually scatter", "chemical_potentials_against_the_elements_eV": {"Al": -0.75, "P": -0.75, "Tm": 0.0}, "cells": [{"contact_face": "(0001)", "contact_strains_percent": [2.9, -6.2], "area_angstrom2": 105.9, "formula": "Al63P71Tm52", "electron_barrier_eV": 0.34, "hole_barrier_eV": 1.91, "interface_energy_J_per_m2": -1.2, "rough_electron_barriers_at_the_semiconductors_upper_and_lower_faces_from_the_field_in_its_middle_eV": [0.42, 0.27], "k_mesh": [4, 2, 1], "largest_force_eV_per_angstrom": 0.088, "relaxation_settled": true, "thickest_mixed_layer_angstrom": 4.3, "contact_atoms": 52, "contact_atoms_over_3.6_angstrom_from_the_semiconductors": 17, "structure_from_the_learned_potential": {"lattice_angstrom": [[-7.738, 5.472, 0.0], [-3.869, -10.944, 0.0], [3.36, -4.542, 41.087]], "species": ["Tm", "Tm", "Tm", "Tm", "Tm", "Tm", "Tm", "Tm", "Tm", "Tm", "P", "P", "Tm", "Al", "Tm", "Tm", "Tm", "P", "Tm", "Tm", "Tm", "Al", "P", "Al", "P", "P", "Tm", "Tm", "Tm", "Tm", "P", "Al", "Al", "P", "P", "Al", "P", "P", "Al", "P", "Al", "P", "P", "P", "P", "Al", "Al", "Al", "Al", "Al", "Al", "Al", "Al", "Al", "P", "P", "P", "P", "P", "Al", "P", "Al", "P", "Al", "P", "Al", "P", "Al", "P", "Al", "P", "Al", "P", "Al", "P", "Al", "P", "Al", "P", "Al", "P", "Al", "P", "Al", "P", "Al", "P", "Al", "P", "Al", "P", "Al", "P", "Al", "P", "Al", "P", "Al", "P", "Al", "P", "Al", "P", "Al", "P", "Al", "P", "Al", "P", "Al", "P", "Al", "P", "Al", "P", "Al", "P", "Al", "P", "Al", "P", "Al", "P", "Al", "P", "Al", "P", "Al", "P", "P", "P", "P", "P", "Al", "P", "Al", "Al", "Al", "Al", "Al", "Al", "Al", "P", "Al", "P", "P", "P", "P", "Tm", "Tm", "Al", "Al", "Tm", "P", "P", "P", "Tm", "Tm", "Tm", "P", "Tm", "Tm", "Tm", "Tm", "Tm", "Tm", "P", "Tm", "Tm", "Tm", "Tm", "Tm", "Tm", "Tm", "Tm", "Tm", "Tm", "Tm", "Tm", "Tm", "Tm", "Tm", "Tm", "Tm", "Tm", "Tm"], "cartesian_positions_angstrom": [[-4.753, -2.697, -19.118], [-7.492, -5.051, -18.993], [-9.099, 1.706, -19.036], [-10.629, -3.548, -19.049], [-6.411, -8.406, -18.753], [-5.639, 0.941, -18.549], [-4.044, -5.978, -18.118], [-6.538, 4.222, -18.005], [-7.996, -1.441, -17.832], [-2.481, -0.761, -17.725], [-5.271, -1.142, -16.63], [-6.312, -6.424, -16.548], [-8.374, -4.304, -15.865], [-10.006, -0.773, -15.585], [-8.003, 1.967, -15.71], [-4.378, -3.579, -15.692], [-4.613, -9.184, -15.782], [-6.559, 4.763, -15.281], [-4.402, 2.985, -15.207], [-3.755, -0.283, -14.344], [-7.21, -1.288, -14.332], [-0.8, -0.715, -13.929], [-2.27, -2.704, -13.978], [-10.432, -2.642, -13.818], [-6.111, 1.244, -13.756], [-6.453, -3.804, -13.703], [-5.43, -6.271, -13.858], [-9.385, -5.238, -12.779], [-1.987, -5.131, -12.619], [-5.386, -9.148, -12.196], [-7.597, -7.169, -11.956], [-5.808, 2.529, -11.778], [-5.84, -2.658, -11.639], [-7.67, 4.249, -11.61], [-4.029, -1.032, -11.612], [-2.076, -2.259, -11.567], [-3.923, -6.781, -11.556], [-7.732, -1.218, -11.506], [-9.658, -2.574, -11.366], [-1.967, -4.004, -9.835], [-7.623, -5.687, -9.859], [-5.85, -4.095, -9.743], [-9.578, -4.242, -9.697], [-5.812, 1.489, -9.641], [-1.927, 1.338, -9.566], [-3.913, -5.435, -9.641], [-7.71, 0.122, -9.601], [-3.915, 0.076, -9.561], [-7.747, 5.471, -9.541], [-9.626, -2.759, -7.753], [-5.848, -2.75, -7.754], [-1.965, -2.721, -7.762], [-5.768, -8.21, -7.702], [-5.779, 2.782, -7.692], [-7.693, -6.837, -7.786], [-3.822, -6.847, -7.747], [-7.748, -1.334, -7.737], [-3.914, -1.392, -7.724], [-7.743, 4.074, -7.675], [-3.87, -0.01, -5.786], [-5.802, -4.11, -5.824], [-7.726, -5.476, -5.813], [-5.792, 1.364, -5.806], [-7.747, 5.487, -5.769], [-1.938, -4.101, -5.837], [-3.858, -5.478, -5.796], [-1.939, 1.366, -5.789], [-7.739, 0.011, -5.781], [-9.664, -4.112, -5.822], [-5.804, -8.208, -3.869], [-3.869, -1.368, -3.869], [-5.804, -2.736, -3.869], [-7.738, -6.84, -3.869], [-9.673, -2.736, -3.869], [-7.738, 4.104, -3.869], [-1.935, -2.736, -3.869], [-3.869, -6.84, -3.869], [-5.804, 2.736, -3.869], [-7.738, -1.368, -3.869], [-3.869, -5.472, -1.935], [-1.935, 1.368, -1.935], [-3.869, 0.0, -1.935], [-5.804, -4.104, -1.935], [-7.738, 0.0, -1.935], [-9.673, -4.104, -1.935], [-7.738, 5.472, -1.935], [-1.935, -4.104, -1.935], [-7.738, -5.472, -1.935], [-5.804, 1.368, -1.935], [-1.935, -2.736, 0.0], [-3.869, -6.84, 0.0], [-5.804, -8.208, 0.0], [-3.869, -1.368, 0.0], [-5.804, 2.736, 0.0], [-7.738, -1.368, 0.0], [-9.673, -2.736, 0.0], [-7.738, 4.104, 0.0], [-5.804, -2.736, 0.0], [-7.738, -6.84, 0.0], [-7.738, 5.472, 1.935], [-1.935, -4.104, 1.935], [-3.869, -5.472, 1.935], [-1.935, 1.368, 1.935], [-7.738, -5.472, 1.935], [-5.804, 1.368, 1.935], [-7.738, 0.0, 1.935], [-9.673, -4.104, 1.935], [-3.869, 0.0, 1.935], [-5.804, -4.104, 1.935], [-9.673, -2.736, 3.869], [-7.738, 4.104, 3.869], [-1.935, -2.736, 3.869], [-3.869, -6.84, 3.869], [-5.804, -2.736, 3.869], [-7.738, -6.84, 3.869], [-5.804, 2.736, 3.869], [-7.738, -1.368, 3.869], [-5.804, -8.208, 3.869], [-3.869, -1.368, 3.869], [-7.761, -0.047, 5.856], [-9.668, -4.08, 5.806], [-7.714, 5.483, 5.763], [-1.94, -4.128, 5.793], [-3.848, -0.019, 5.828], [-5.815, -4.094, 5.82], [-7.763, -5.442, 5.756], [-5.812, 1.331, 5.854], [-3.878, -5.45, 5.74], [-1.924, 1.359, 5.824], [-3.884, -6.866, 7.612], [-7.736, 4.034, 7.644], [-7.82, -6.822, 7.672], [-3.822, -1.243, 7.834], [-5.699, -2.635, 7.676], [-7.74, -1.382, 7.902], [-1.999, -2.735, 7.691], [-9.721, -2.778, 7.776], [-5.881, -8.192, 7.757], [-5.805, 2.6, 7.844], [-0.587, 0.05, 9.362], [-6.813, -5.64, 9.434], [-3.843, -5.482, 9.494], [-10.12, -4.152, 9.651], [-7.779, 0.113, 9.847], [-1.927, -3.986, 9.708], [-5.482, -3.698, 9.821], [-2.314, 1.527, 9.835], [-5.848, 1.526, 10.081], [-6.051, 4.224, 10.578], [-4.686, -0.952, 10.558], [-5.552, -7.314, 10.714], [-1.358, -1.834, 11.158], [-7.957, -3.419, 11.172], [-7.484, -6.203, 11.707], [-3.545, -6.597, 11.644], [-7.334, -0.921, 12.008], [-3.427, -3.861, 12.09], [-3.946, -9.4, 12.062], [-3.752, 2.023, 12.292], [-7.515, 4.481, 13.199], [-7.304, 1.638, 13.163], [-2.553, -0.935, 13.728], [-9.525, -1.458, 13.762], [-5.481, -6.335, 13.705], [-8.983, -5.324, 13.868], [-5.998, -2.191, 14.406], [-4.949, 0.503, 14.49], [-2.53, -3.831, 15.645], [-7.642, 4.068, 16.176], [-4.18, -9.068, 15.733], [-3.92, 2.816, 15.844], [-6.771, 0.692, 16.672], [-8.283, -4.62, 16.774], [-3.5, -0.564, 16.859], [-5.139, -5.814, 16.965], [-9.593, -1.347, 17.166], [-10.189, -4.102, 19.294], [-6.862, -5.429, 19.889], [-3.752, -6.482, 20.035], [-5.557, 3.373, 18.961], [-5.999, -8.795, 18.815], [-8.293, 0.914, 19.808], [-4.849, 0.139, 20.067], [-1.378, -1.083, 19.782], [-7.052, -2.188, 18.881], [-3.864, -3.289, 19.09]]}, "structure_relaxed_in_r2scan": {"lattice_angstrom": [[-7.738, 5.472, 0.0], [-3.869, -10.944, 0.0], [3.352, -4.361, 40.294]], "species": ["Tm", "Tm", "Tm", "Tm", "Tm", "Tm", "Tm", "Tm", "Tm", "Tm", "P", "P", "Tm", "Al", "Tm", "Tm", "Tm", "P", "Tm", "Tm", "Tm", "Al", "P", "Al", "P", "P", "Tm", "Tm", "Tm", "Tm", "P", "Al", "Al", "P", "P", "Al", "P", "P", "Al", "P", "Al", "P", "P", "P", "P", "Al", "Al", "Al", "Al", "Al", "Al", "Al", "Al", "Al", "P", "P", "P", "P", "P", "Al", "P", "Al", "P", "Al", "P", "Al", "P", "Al", "P", "Al", "P", "Al", "P", "Al", "P", "Al", "P", "Al", "P", "Al", "P", "Al", "P", "Al", "P", "Al", "P", "Al", "P", "Al", "P", "Al", "P", "Al", "P", "Al", "P", "Al", "P", "Al", "P", "Al", "P", "Al", "P", "Al", "P", "Al", "P", "Al", "P", "Al", "P", "Al", "P", "Al", "P", "Al", "P", "Al", "P", "Al", "P", "Al", "P", "Al", "P", "Al", "P", "P", "P", "P", "P", "Al", "P", "Al", "Al", "Al", "Al", "Al", "Al", "Al", "P", "Al", "P", "P", "P", "P", "Tm", "Tm", "Al", "Al", "Tm", "P", "P", "P", "Tm", "Tm", "Tm", "P", "Tm", "Tm", "Tm", "Tm", "Tm", "Tm", "P", "Tm", "Tm", "Tm", "Tm", "Tm", "Tm", "Tm", "Tm", "Tm", "Tm", "Tm", "Tm", "Tm", "Tm", "Tm", "Tm", "Tm", "Tm", "Tm"], "cartesian_positions_angstrom": [[-4.695, -2.659, -18.922], [-7.564, -4.987, -18.718], [-9.156, 1.65, -18.662], [-10.558, -3.414, -18.624], [-6.32, -8.402, -18.55], [-5.544, 1.003, -18.165], [-4.184, -5.922, -18.017], [-6.595, 4.273, -17.848], [-7.877, -1.417, -17.746], [-2.454, -0.776, -17.529], [-5.169, -1.182, -16.503], [-6.378, -6.199, -16.412], [-8.414, -4.205, -15.653], [-9.966, -0.805, -15.58], [-7.899, 2.15, -15.558], [-4.292, -3.613, -15.634], [-4.719, -9.291, -15.639], [-6.529, 4.812, -15.194], [-4.364, 3.088, -15.149], [-3.704, -0.26, -14.302], [-7.079, -1.168, -14.397], [-0.816, -0.672, -13.802], [-2.246, -2.686, -13.963], [-10.59, -2.665, -13.761], [-5.993, 1.276, -13.751], [-6.36, -3.715, -13.716], [-5.416, -6.227, -13.876], [-9.63, -5.291, -12.711], [-2.01, -5.17, -12.729], [-5.577, -9.023, -12.244], [-7.632, -7.044, -11.971], [-5.756, 2.519, -11.763], [-5.856, -2.653, -11.649], [-7.653, 4.098, -11.533], [-4.043, -1.089, -11.605], [-2.09, -2.313, -11.584], [-3.921, -6.796, -11.604], [-7.761, -1.212, -11.579], [-9.66, -2.593, -11.374], [-1.976, -4.038, -9.825], [-7.659, -5.654, -9.884], [-5.855, -4.101, -9.755], [-9.602, -4.215, -9.67], [-5.8, 1.448, -9.645], [-1.927, 1.315, -9.619], [-3.916, -5.442, -9.678], [-7.722, 0.104, -9.654], [-3.911, 0.042, -9.582], [-7.747, 5.452, -9.581], [-9.645, -2.75, -7.757], [-5.85, -2.758, -7.774], [-1.957, -2.733, -7.778], [-5.784, -8.225, -7.753], [-5.784, 2.768, -7.715], [-7.706, -6.839, -7.807], [-3.848, -6.845, -7.764], [-7.752, -1.337, -7.761], [-3.909, -1.405, -7.722], [-7.74, 4.077, -7.684], [-3.87, -0.011, -5.803], [-5.809, -4.108, -5.821], [-7.731, -5.484, -5.836], [-5.796, 1.366, -5.804], [-7.75, 5.483, -5.787], [-1.939, -4.102, -5.832], [-3.866, -5.482, -5.816], [-1.942, 1.374, -5.799], [-7.74, 0.004, -5.805], [-9.669, -4.108, -5.814], [-5.804, -8.208, -3.869], [-3.869, -1.368, -3.869], [-5.804, -2.736, -3.869], [-7.738, -6.84, -3.869], [-9.673, -2.736, -3.869], [-7.738, 4.104, -3.869], [-1.935, -2.736, -3.869], [-3.869, -6.84, -3.869], [-5.804, 2.736, -3.869], [-7.738, -1.368, -3.869], [-3.869, -5.472, -1.935], [-1.935, 1.368, -1.935], [-3.869, 0.0, -1.935], [-5.804, -4.104, -1.935], [-7.738, 0.0, -1.935], [-9.673, -4.104, -1.935], [-7.738, 5.472, -1.935], [-1.935, -4.104, -1.935], [-7.738, -5.472, -1.935], [-5.804, 1.368, -1.935], [-1.935, -2.736, 0.0], [-3.869, -6.84, 0.0], [-5.804, -8.208, 0.0], [-3.869, -1.368, 0.0], [-5.804, 2.736, 0.0], [-7.738, -1.368, 0.0], [-9.673, -2.736, 0.0], [-7.738, 4.104, 0.0], [-5.804, -2.736, 0.0], [-7.738, -6.84, 0.0], [-7.738, 5.472, 1.935], [-1.935, -4.104, 1.935], [-3.869, -5.472, 1.935], [-1.935, 1.368, 1.935], [-7.738, -5.472, 1.935], [-5.804, 1.368, 1.935], [-7.738, 0.0, 1.935], [-9.673, -4.104, 1.935], [-3.869, 0.0, 1.935], [-5.804, -4.104, 1.935], [-9.673, -2.736, 3.869], [-7.738, 4.104, 3.869], [-1.935, -2.736, 3.869], [-3.869, -6.84, 3.869], [-5.804, -2.736, 3.869], [-7.738, -6.84, 3.869], [-5.804, 2.736, 3.869], [-7.738, -1.368, 3.869], [-5.804, -8.208, 3.869], [-3.869, -1.368, 3.869], [-7.758, -0.046, 5.867], [-9.669, -4.074, 5.817], [-7.716, 5.483, 5.783], [-1.93, -4.115, 5.797], [-3.846, -0.026, 5.853], [-5.817, -4.102, 5.822], [-7.769, -5.452, 5.784], [-5.809, 1.33, 5.846], [-3.868, -5.455, 5.77], [-1.927, 1.366, 5.821], [-3.88, -6.861, 7.647], [-7.731, 4.047, 7.667], [-7.828, -6.842, 7.702], [-3.834, -1.29, 7.836], [-5.725, -2.663, 7.709], [-7.733, -1.368, 7.886], [-1.984, -2.753, 7.735], [-9.704, -2.764, 7.804], [-5.874, -8.196, 7.775], [-5.815, 2.58, 7.851], [-0.523, 0.056, 9.418], [-6.836, -5.676, 9.469], [-3.901, -5.492, 9.547], [-10.05, -4.09, 9.729], [-7.765, 0.063, 9.871], [-1.928, -4.038, 9.72], [-5.528, -3.704, 9.859], [-2.309, 1.456, 9.784], [-5.866, 1.528, 10.098], [-5.99, 4.233, 10.494], [-4.634, -0.976, 10.531], [-5.547, -7.424, 10.722], [-1.305, -1.851, 11.164], [-7.906, -3.606, 11.347], [-7.528, -6.333, 11.698], [-3.571, -6.597, 11.683], [-7.299, -1.02, 11.97], [-3.419, -3.845, 12.1], [-3.839, -9.425, 12.088], [-3.781, 1.94, 12.217], [-7.565, 4.41, 13.074], [-7.355, 1.599, 13.147], [-2.566, -0.885, 13.627], [-9.473, -1.402, 13.692], [-5.505, -6.491, 13.639], [-9.034, -5.656, 13.8], [-5.858, -2.051, 14.243], [-4.898, 0.558, 14.407], [-2.53, -3.759, 15.555], [-7.8, 4.036, 15.992], [-4.042, -9.016, 15.725], [-3.825, 2.827, 15.679], [-6.736, 0.779, 16.457], [-8.153, -4.286, 16.357], [-3.523, -0.532, 16.671], [-5.156, -5.742, 16.724], [-9.536, -1.173, 16.999], [-10.078, -3.983, 18.942], [-6.785, -5.242, 19.484], [-3.803, -6.533, 19.514], [-5.512, 3.706, 18.524], [-6.077, -8.691, 18.542], [-8.391, 1.209, 19.273], [-4.993, 0.459, 19.659], [-1.36, -0.873, 19.411], [-6.952, -2.017, 18.538], [-3.876, -3.222, 18.911]]}}], "notes_on_the_results": {"notes": ["in cell 1 the two interfaces together are rich in the semiconductor's anions, as the search could choose among a face's endings and add atoms; a real contact with fewer to draw on could have another barrier", "in its cell the two crystals have mixed, so the interface isn't abrupt: the barrier there is that of the mixed layer found, and not of the contact's own crystal and face, and the interface energy includes the heat of that reaction, as far as this thin cell and short search let it go", "the search could add or remove atoms at the chemical potentials given, as if from a reservoir, and the interface energy includes what that gained; had the two crystals been their only source, with pure elements left over, the same cells would give −0.75 J/m², or less if those elements reacted in turn", "the learned potential has this contact's own cell up to 4% from r²SCAN's, so its choice of cells, and the strain energy that the interface energy rests on, are less sure"]}, "run_times": ["structure search with the learned potential PET-MAD, 2 runs (186 atoms): 662 to 672 s each on 16 vCPUs (AMD EPYC).", "r²SCAN relaxation in our DFT code (186 atoms): 2,411 s on 16 vCPUs (AMD EPYC).", "r²SCAN single point in our DFT code (186 atoms): 2,306 s on 16 vCPUs (Intel Xeon)."]}